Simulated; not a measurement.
{"conductor": "CoAl (CsCl type)", "space_group": "Pm-3m (221)", "shape": "a free-standing (110) film", "atoms_in_the_bare_cut's_repeat": "Al4Co4", "cover_on_the_upper_face": "H", "nominal_thickness_nm_at_PBEsol's_lattice": 0.8, "series": ["The (110) films of CoAl (CsCl type), with H on the upper face", "Covers on the 0.80 nm (110) film of CoAl (CsCl type)"], "about": "The ballistic conductance counts the channels that are open along the current, with the atoms at rest. It's the most that this perfect periodic structure could pass, with ideal contacts, and isn't a resistivity: a real line conducts far less once it's longer than a mean free path, and roughness can scatter its surface's states most.", "method": "Plane-wave PAW DFT in VASP, in PBEsol, r²SCAN and RPBE, at 450 eV, with the datasets H, Al and Co, about 13 Å of vacuum and no dipole correction. The structure is PBEsol's, and in r²SCAN and RPBE it's scaled evenly to that method's own bulk volume, without being relaxed again. The self-consistent run, which gives the work function, has a Gaussian smearing of 0.06 eV, and k-points that span 60 Å or more. In its fixed potential we took the bands and their slopes at 1520 k-points in PBEsol, on a mesh that is 3 times as fine near the Fermi level. Our own script then continued each level linearly across its cell of that mesh, found the chemical potential at 300 K, and averaged the number of open channels over the electrons' energies. The bulk's values are calculated likewise, along the same direction. The nominal thickness is that of a layer that holds the conductor's atoms at the bulk's mean volume for an atom. The adsorption energy is over the bare film and half of a molecule of H2, at 0 K and with no zero-point energy, so a negative one binds. 1 fΩ m² is 10⁻¹⁵ Ω m², and one quantum is 77.5 µS.", "structure_found_by": "It's a flat cut through the crystal. It keeps PBEsol's bulk lattice along its plane, in the shortest repeat. PBEsol relaxed all its atoms, both as cut and from a shaken start with no symmetry. The shaken one ended no lower, to within 5 meV, so PBEsol then relaxed the other. Longer repeats and other packings weren't searched, so it needn't be the lowest form, and a real film might reconstruct or break up. One H atom in each repeat was then set on the upper face at 6 places in turn, and the whole film was shaken and relaxed in PBEsol. Those ended up to 0.31 eV apart, and PBEsol relaxed the lowest, in any symmetry that it nearly had and that cost it no energy. Other coverages, other orders and starts beneath the face weren't tried. The cover has one atom in each repeat of the bare film, or 8.9 per nm². It's perfectly ordered, so it changes the bands but scatters nothing. Its atoms lie 2.8 Å apart, in rows that are 4.0 Å apart and run at 0° to [001] and 90° to [1-10]. PBEsol's relaxation has 0.1 eV of smearing, and k-points that span 40 Å or more. With those it also tried a start with parallel moments and one with mixed signs. No moment of 0.1 μB stayed that lowers the cell by 3 meV, so the final runs start with no spin.", "tests": "Our sums gave free electrons' exact conductance within 1% in one, two and three dimensions, but they can miscount at a node or a small gap, usually upwards, unless the mesh there is very fine. Several metals' bulk conductances are within about 1% of those that a second code, our DFT code, gave by another method, and CoSi's and CuAl2's within 3%. A finer mesh moved most tested bulks' by at most about 1%. In seven films, of Cu, Ru, Mo, NiAl, MoP, CoSi and NbAs, a cutoff of 600 eV, 5 Å more vacuum, denser k-points or a finer mesh for the bands moved r²SCAN's conductance by at most 1.1%, its excess energy by 0.4% and its work function by 0.03 eV (0.7%). ", "lab_check": "The conductance hasn't been checked against measurements. The work functions missed our check, on 24 clean faces of ten elements, in films of 1.5 nm or more, against Derry, Kern and Worth's recommended values (as arXiv:1902.07811 quotes them). On average r²SCAN's were 0.28 eV (5.9%) off, PBEsol's 0.20 eV (4.2%) and RPBE's 0.41 eV (8.7%), mostly too low, where our mark was 5%. Their changes between faces were 38 to 43% off, against a mark of 35%, though about 89% had the right sign.", "results": {"PBEsol": {"ballistic_conductance_along": {"[001]": {"in_quanta_of_2e2_over_h_per_nm_of_width": 7.26, "per_area_of_the_cross_section_per_fOhm_m2": 0.704, "the_bulk's_per_fOhm_m2": 0.486, "over_the_bulk's": 1.45, "over_the_bare_film's": 0.763, "quanta_with_the_chemical_potential_shifted_by_eV": {"-0.2": 9.65, "-0.1": 8.59, "+0.1": 6.09, "+0.2": 6.1}, "conductivity_over_the_bulk's_if_all_states_had_one_lifetime": 1.06}, "[1-10]": {"in_quanta_of_2e2_over_h_per_nm_of_width": 5.37, "per_area_of_the_cross_section_per_fOhm_m2": 0.521, "the_bulk's_per_fOhm_m2": 0.436, "over_the_bulk's": 1.19, "over_the_bare_film's": 0.944, "quanta_with_the_chemical_potential_shifted_by_eV": {"-0.2": 6.49, "-0.1": 5.68, "+0.1": 4.98, "+0.2": 4.9}, "conductivity_over_the_bulk's_if_all_states_had_one_lifetime": 0.922}}, "density_of_states_at_the_chemical_potential_per_eV_and_atom_of_the_conductor": 0.683, "the_bulk's_density_of_states": 0.343, "mean_of_the_two_faces'_work_functions_eV": 4.82, "adsorption_energy_eV_per_atom": -0.92}, "r²SCAN": {"lengths_scaled_by": 0.9994, "ballistic_conductance_along": {"[001]": {"in_quanta_of_2e2_over_h_per_nm_of_width": 7.87, "per_area_of_the_cross_section_per_fOhm_m2": 0.764, "the_bulk's_per_fOhm_m2": 0.416, "over_the_bulk's": 1.84, "over_the_bare_film's": 0.87, "quanta_with_the_chemical_potential_shifted_by_eV": {"-0.2": 8.58, "-0.1": 8.39, "+0.1": 6.15, "+0.2": 5.71}, "conductivity_over_the_bulk's_if_all_states_had_one_lifetime": 1.36}, "[1-10]": {"in_quanta_of_2e2_over_h_per_nm_of_width": 5.26, "per_area_of_the_cross_section_per_fOhm_m2": 0.511, "the_bulk's_per_fOhm_m2": 0.379, "over_the_bulk's": 1.35, "over_the_bare_film's": 0.865, "quanta_with_the_chemical_potential_shifted_by_eV": {"-0.2": 6.19, "-0.1": 5.84, "+0.1": 4.84, "+0.2": 4.45}, "conductivity_over_the_bulk's_if_all_states_had_one_lifetime": 0.995}}, "density_of_states_at_the_chemical_potential_per_eV_and_atom_of_the_conductor": 0.715, "the_bulk's_density_of_states": 0.299, "mean_of_the_two_faces'_work_functions_eV": 4.78, "adsorption_energy_eV_per_atom": -0.77}, "RPBE": {"lengths_scaled_by": 1.0172, "ballistic_conductance_along": {"[001]": {"in_quanta_of_2e2_over_h_per_nm_of_width": 7.17, "per_area_of_the_cross_section_per_fOhm_m2": 0.684, "the_bulk's_per_fOhm_m2": 0.467, "over_the_bulk's": 1.46, "over_the_bare_film's": 0.779, "quanta_with_the_chemical_potential_shifted_by_eV": {"-0.2": 9.33, "-0.1": 8.32, "+0.1": 5.95, "+0.2": 5.99}, "conductivity_over_the_bulk's_if_all_states_had_one_lifetime": 1.07}, "[1-10]": {"in_quanta_of_2e2_over_h_per_nm_of_width": 5.28, "per_area_of_the_cross_section_per_fOhm_m2": 0.503, "the_bulk's_per_fOhm_m2": 0.419, "over_the_bulk's": 1.2, "over_the_bare_film's": 0.932, "quanta_with_the_chemical_potential_shifted_by_eV": {"-0.2": 6.39, "-0.1": 5.71, "+0.1": 4.84, "+0.2": 4.75}, "conductivity_over_the_bulk's_if_all_states_had_one_lifetime": 0.919}}, "density_of_states_at_the_chemical_potential_per_eV_and_atom_of_the_conductor": 0.744, "the_bulk's_density_of_states": 0.374, "mean_of_the_two_faces'_work_functions_eV": 4.62, "adsorption_energy_eV_per_atom": -0.54}}, "agreement_on_the_conductance_per_area": {"[001]": {"range_across_methods_as_percent_of_their_mean": 11, "it_is": "above the bulk's in every method"}, "[1-10]": {"range_across_methods_as_percent_of_their_mean": 3, "it_is": "above the bulk's in every method"}}, "inside_the_film": {"about": "In PBEsol. The shares of the conductance along [001] weigh each state by its projections on the atoms' spheres, which favour d orbitals.", "layers": 4, "spacings_of_the_top_layers_in_the_bulk_and_here_A": [[1.996, 2.018], [1.996, 1.988], [1.996, 2.009]], "the_cover": {"atoms_per_nm2": 8.9, "height_over_the_conductor's_highest_atom_A": 0.88, "bonds_within_1.25_times_its_shortest_A": {"Co": [1.71, 1.71]}, "percent_of_the_conductance": 0.3}, "percent_of_the_conductance_by_layer_from_the_top": [["AlCo", 28.0], ["AlCo", 13.2], ["AlCo", 17.7], ["AlCo", 40.7]]}, "structure_in_PBEsol": {"repeat_A": [[2.8232, 0.0, 0.0], [0.0, 3.9926, 0.0]], "currents'_directions": {"[001]": [1.0, 0.0, 0.0], "[1-10]": [0.0, 1.0, 0.0]}, "atoms_A": [["Al", 1.347, 0.081, 7.399], ["Co", -0.065, 2.078, 7.581], ["Al", 1.347, 2.078, 9.499], ["Co", -0.065, 0.081, 9.5], ["Al", 1.347, 0.081, 11.475], ["Co", -0.065, 2.078, 11.499], ["Al", 1.347, 2.078, 13.545], ["Co", -0.065, 0.081, 13.466], ["H", 1.347, 0.081, 14.429]]}, "run_times": ["PBEsol relaxation of a bulk crystal, in VASP (2 atoms): 5 s on 16 vCPUs (AMD EPYC).", "PBEsol bands of a bulk crystal, in VASP (2 atoms): 82 s on 16 vCPUs (AMD EPYC).", "r²SCAN relaxation of a bulk crystal, in VASP, 2 runs (2 atoms): 16 to 30 s each on 16 vCPUs (AMD EPYC).", "r²SCAN bands of a bulk crystal, in VASP (2 atoms): 194 s on 16 vCPUs (AMD EPYC).", "RPBE relaxation of a bulk crystal, in VASP, 2 runs (2 atoms): 6 to 12 s each on 16 vCPUs (AMD EPYC).", "RPBE bands of a bulk crystal, in VASP (2 atoms): 70 s on 16 vCPUs (AMD EPYC).", "PBEsol relaxation of a film, in VASP, 11 runs (8 to 9 atoms): 47 to 524 s each on 16 vCPUs (AMD EPYC, Intel Xeon).", "PBEsol single point of a film, in VASP, 5 runs (8 to 9 atoms): 68 to 130 s each on 16 vCPUs (AMD EPYC, Intel Xeon).", "PBEsol bands of a film, in VASP, 2 runs (8 to 9 atoms): 1,078 to 1,742 s each on 16 vCPUs (AMD EPYC).", "PBEsol single point of a bulk crystal, in VASP (2 atoms): 19 s on 16 vCPUs (AMD EPYC).", "r²SCAN bands of a film, in VASP, 2 runs (8 to 9 atoms): 2,911 to 3,289 s each on 16 vCPUs (AMD EPYC, Intel Xeon).", "r²SCAN single point of a bulk crystal, in VASP (2 atoms): 67 s on 16 vCPUs (AMD EPYC).", "RPBE bands of a film, in VASP, 2 runs (8 to 9 atoms): 838 to 986 s each on 16 vCPUs (AMD EPYC).", "RPBE single point of a bulk crystal, in VASP (2 atoms): 67 s on 16 vCPUs (AMD EPYC).", "PBEsol relaxation of a molecule, in VASP, 2 runs (2 atoms): 6 to 11 s each on 16 vCPUs (AMD EPYC, Intel Xeon).", "PBEsol single point of a molecule, in VASP (2 atoms): 7 s on 16 vCPUs (AMD EPYC).", "r²SCAN single point of a film, in VASP (8 atoms): 111 s on 16 vCPUs (AMD EPYC).", "r²SCAN relaxation of a molecule, in VASP, 2 runs (2 atoms): 26 to 31 s each on 16 vCPUs (AMD EPYC).", "r²SCAN single point of a molecule, in VASP (2 atoms): 12 s on 16 vCPUs (AMD EPYC).", "RPBE single point of a film, in VASP (8 atoms): 95 s on 16 vCPUs (AMD EPYC).", "RPBE relaxation of a molecule, in VASP, 2 runs (2 atoms): 6 to 25 s each on 16 vCPUs (AMD EPYC).", "RPBE single point of a molecule, in VASP (2 atoms): 8 s on 16 vCPUs (AMD EPYC)."]}